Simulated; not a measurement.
{"material": "amorphous SiO₂/largely crystalline HfO₂ with an oxide layer of 75% Al and 25% Y", "family": "dipole layers between amorphous silica and largely crystalline hafnia", "design": {"dopant": "Al", "codopant": "Y", "share": 25}, "added_cations_1e14_per_cm2": {"Al": 5.44, "Y": 1.81}, "method": "Learned potentials made this structure. NEP89 quenched the two films, and PET-MAD relaxed them, and then, with every mass set to 25 u, melted the middle of the stack at 5000 K, held it at 3200 K for 4.5 ps, cooled it to 1400 K in 9 ps and then to 100 K, and relaxed it. r²SCAN at 500 eV (PAW, Γ point, dipole correction) then relaxed it for up to 12 steps, towards 0.12 eV/Å. Atoms tagged 0 stayed where the potentials put them, and those tagged 2 moved as one body. The undoped stacks' and crystalline oxides' values were calculated beforehand in the DFT code, with the same PAW files. A threshold shift is the vacuum step of a blank, which is the same stack with a layer of HfO₂, less this stack's.", "check_against_measurements": "This method missed its check: for six elements, differences between mean shifts were 0.32 V off, where 0.25 was allowed and predicting no change gives 0.44. That supports a large change's direction, and not its size. The other quantities are unchecked. Measured with Al alone, in other stacks: +40 mV for each 10¹⁴/cm² (Suarez-Segovia et al., IEEE Electron Device Letters), and +0.12 V for 0.56 nm of its oxide (Zheng et al., IEEE Transactions on Electron Devices, 2022). Measured with Y alone, in other stacks: −0.14 V for 0.1 nm of its oxide, and −0.22 V for 0.7 nm (Zheng et al., IEEE Transactions on Electron Devices, 2022).", "limits": "There is no silicon channel, gate metal or fixed charge, and the layer was put at the interface by hand. The potentials have no explicit long-range electrostatics. PET-MAD's energies favour large dipoles more than r²SCAN's do, so it probably exaggerates differences between layers. The slab's free faces can set its gap. The melt's height is fixed by an assumed volume for each oxide, which the added thickness mostly repeats.", "note": "This is one small glass. Its step scatters from glass to glass by 0.6 to 1.2 V, depending on the layer, so only the mean of many is a prediction. A state's shares are as the DFT code divides it among the atoms, and another division would give other shares.", "zero_of_the_shifts": "The blank only adds HfO₂ to HfO₂, which should shift nothing, yet its vacuum step lies 0.26 ± 0.05 V from that of the stack with no layer, for an unknown cause. So the zero of these shifts is unsure by about that much, and those from the blank were mostly more negative than the measured ones. This layer's mean shift is negative from the blank and positive from the stack with no layer, so the calculation doesn't show which way it moves a threshold.", "threshold_shift_of_all_cells_V": {"mean": -0.074, "standard_error": 0.081, "cells": 128, "mean_from_the_stack_with_no_layer": 0.19}, "r2SCAN": {"vacuum_step_hafnia_less_silica_eV": -2.478, "slab_gap_eV": 3.617, "highest_filled_state_shares": {"Si": 0.04, "O": 0.95, "Hf": 0.0, "Al": 0.01, "Y": 0.0}, "lowest_empty_state_shares": {"Si": 0.0, "O": 0.4, "Hf": 0.6, "Al": 0.0, "Y": 0.0}, "threshold_shift_V": 0.456, "largest_force_left_eV_per_angstrom": 0.086, "dopants": {"Al": {"effective_coordination_number": 4.05, "oxygen_bond_angstrom": 1.772, "share_of_its_oxygens_on_Si": 0.58, "share_of_its_oxygens_on_Hf": 0.32}, "Y": {"effective_coordination_number": 4.16, "oxygen_bond_angstrom": 2.217, "share_of_its_oxygens_on_Si": 0.43, "share_of_its_oxygens_on_Hf": 0.43}}, "Si_O_Si_bridges": 41, "oxygens_on_one_Si": 14, "O_O_bonds": 0}, "structure_from_the_learned_potentials": {"cell_angstrom": [10.5, 10.5, 29.0], "elements": "Si O Si O Si O Si Si O O O Si O Si O O O Si O O O O Si O Si O O O O Si O O O O O O Si Si Si Si Si O O O O O Si O O O O O O O O O Si O O O Si Si O O O Si O Si O O Si Si O O Hf Hf O O Hf O Hf O O O O Hf Hf O Hf O Hf O O Hf O O O O O Hf O Hf O O O O Hf O O O O Hf O O Hf O O Hf Hf O O Hf O Hf Hf O Hf O O O Hf O O O Hf O O O O O O Hf Hf O Al O Al Al Al O Al O O Al O O O O O O Y O Y O", "tags": "01010000111111011111110110011001001011101000011110000010000101001101001012122112212112211222111221112121111122121111221112221212122122122212122211111111111111111111", "positions_angstrom": [[3.743, 9.258, 7.418], [6.204, 2.778, 11.123], [0.996, 9.025, 6.576], [3.537, 3.292, 10.849], [5.669, 6.847, 7.584], [3.729, 0.395, 7.632], [1.188, 6.043, 6.257], [9.689, 3.949, 6.026], [8.958, 8.887, 12.77], [2.576, 6.301, 11.948], [8.634, 4.3, 11.981], [8.738, 1.169, 9.47], [1.174, 8.001, 10.606], [10.223, 4.638, 11.692], [6.398, 7.084, 9.009], [7.121, 4.741, 9.929], [3.903, 6.748, 14.296], [7.616, 3.55, 10.896], [0.144, 4.623, 10.112], [9.111, 10.454, 10.498], [6.496, 7.585, 13.697], [2.302, 1.659, 12.533], [3.985, 4.706, 6.378], [8.5, 0.987, 12.813], [4.79, 10.294, 12.057], [5.349, 4.508, 5.453], [6.988, 3.467, 7.286], [8.728, 2.547, 10.284], [4.608, 0.798, 10.776], [10.188, 5.199, 8.691], [9.614, 4.097, 7.653], [0.501, 10.397, 12.507], [8.946, 6.193, 8.976], [3.477, 3.138, 6.617], [10.42, 6.206, 12.235], [4.702, 2.614, 8.699], [3.779, 5.835, 12.954], [7.545, 6.282, 9.798], [4.759, 2.405, 10.354], [4.295, 1.884, 7.314], [8.059, 2.954, 16.162], [2.595, 9.152, 6.269], [4.532, 5.652, 7.629], [8.241, 4.316, 5.32], [0.747, 9.041, 8.187], [0.823, 3.826, 12.483], [1.243, 7.19, 12.008], [5.453, 8.849, 11.628], [1.23, 7.931, 13.441], [8.18, 1.117, 6.282], [0.695, 7.567, 5.91], [9.844, 1.242, 8.292], [0.072, 10.287, 6.088], [0.232, 5.026, 5.44], [1.849, 10.461, 10.232], [2.716, 5.594, 5.853], [6.854, 4.629, 6.135], [5.634, 1.477, 6.502], [7.288, 1.22, 8.693], [3.483, 4.327, 13.352], [9.772, 1.103, 6.64], [9.343, 10.323, 12.135], [5.046, 8.304, 7.081], [3.22, 8.6, 8.811], [7.455, 7.048, 11.241], [6.106, 7.432, 12.072], [6.85, 6.189, 6.645], [1.756, 9.008, 9.468], [0.929, 5.877, 7.868], [10.278, 2.436, 5.842], [1.964, 0.302, 11.817], [7.044, 1.832, 7.197], [10.084, 3.12, 18.385], [3.084, 3.056, 21.667], [5.554, 1.371, 18.064], [1.835, 6.548, 23.253], [5.938, 4.803, 23.677], [8.628, 7.163, 15.218], [2.938, 10.276, 19.548], [0.688, 4.799, 23.68], [1.836, 3.051, 23.253], [4.304, 1.354, 20.032], [8.333, 3.05, 21.668], [9.073, 1.775, 16.587], [6.904, 6.711, 17.939], [9.747, 8.298, 22.149], [7.085, 3.051, 23.254], [4.306, 10.084, 18.152], [3.12, 3.048, 19.563], [0.691, 8.299, 23.674], [4.498, 8.303, 22.149], [5.612, 10.052, 21.864], [4.32, 6.483, 18.047], [5.66, 4.853, 18.009], [9.486, 1.207, 19.999], [0.69, 1.301, 23.676], [8.332, 6.554, 21.667], [7.041, 1.38, 19.488], [9.321, 6.54, 17.798], [5.443, 8.287, 18.385], [3.131, 4.804, 23.625], [8.139, 6.589, 19.597], [0.361, 6.547, 21.864], [5.559, 0.939, 16.177], [3.94, 8.273, 19.947], [1.359, 9.607, 18.677], [8.123, 10.06, 19.521], [6.834, 8.32, 19.881], [0.363, 3.051, 21.863], [3.082, 10.05, 21.666], [9.438, 8.258, 19.937], [9.748, 4.799, 22.15], [1.261, 6.878, 18.755], [7.015, 4.712, 19.491], [0.115, 1.137, 17.744], [1.155, 0.637, 16.184], [8.382, 1.304, 23.625], [1.834, 10.049, 23.25], [0.091, 8.313, 17.929], [1.899, 1.572, 19.003], [5.469, 8.364, 16.194], [9.748, 1.301, 22.15], [5.94, 1.301, 23.679], [7.084, 6.552, 23.252], [8.369, 3.024, 19.506], [3.132, 8.301, 23.624], [2.992, 6.372, 19.56], [3.132, 1.303, 23.618], [6.793, 9.867, 17.87], [8.379, 4.802, 23.622], [4.498, 4.802, 22.15], [9.473, 4.943, 20.023], [8.383, 8.302, 23.625], [8.332, 10.052, 21.668], [0.264, 4.998, 18.086], [5.612, 3.051, 21.865], [3.083, 6.551, 21.667], [5.941, 8.304, 23.676], [4.334, 4.809, 20.023], [0.359, 10.05, 21.864], [6.158, 5.589, 15.977], [4.5, 1.301, 22.148], [7.086, 10.051, 23.254], [5.611, 6.553, 21.862], [5.402, 6.96, 15.114], [0.985, 5.188, 16.332], [2.523, 3.351, 12.273], [7.162, 1.029, 13.937], [7.91, 6.086, 16.445], [5.126, 6.152, 12.062], [8.026, 8.429, 14.14], [1.891, 4.571, 19.257], [4.442, 3.142, 18.006], [6.331, 9.906, 16.135], [9.393, 9.969, 17.933], [8.684, 4.49, 16.223], [5.63, 0.472, 13.23], [6.997, 3.077, 17.511], [7.535, 9.947, 14.897], [3.186, 9.86, 12.502], [0.25, 6.428, 14.812], [0.709, 8.252, 16.029], [1.621, 9.761, 14.687], [7.336, 2.54, 14.803]]}, "structure_after_r2SCAN": {"cell_angstrom": [10.5, 10.5, 29.0], "elements": "Si O Si O Si O Si Si O O O Si O Si O O O Si O O O O Si O Si O O O O Si O O O O O O Si Si Si Si Si O O O O O Si O O O O O O O O O Si O O O Si Si O O O Si O Si O O Si Si O O Hf Hf O O Hf O Hf O O O O Hf Hf O Hf O Hf O O Hf O O O O O Hf O Hf O O O O Hf O O O O Hf O O Hf O O Hf Hf O O Hf O Hf Hf O Hf O O O Hf O O O Hf O O O O O O Hf Hf O Al O Al Al Al O Al O O Al O O O O O O Y O Y O", "tags": "01010000111111011111110110011001001011101000011110000010000101001101001012122112212112211222111221112121111122121111221112221212122122122212122211111111111111111111", "positions_angstrom": [[3.743, 9.258, 7.418], [6.221, 2.751, 11.111], [0.996, 9.025, 6.576], [3.55, 3.25, 10.87], [5.669, 6.847, 7.584], [3.729, 0.395, 7.632], [1.188, 6.043, 6.257], [9.689, 3.949, 6.026], [8.989, 8.89, 12.682], [2.575, 6.258, 11.833], [8.641, 4.286, 11.963], [8.736, 1.172, 9.451], [1.155, 8.005, 10.563], [10.232, 4.596, 11.674], [6.398, 7.084, 9.009], [7.116, 4.727, 9.913], [3.871, 6.796, 14.17], [7.622, 3.54, 10.878], [0.157, 4.609, 10.101], [9.119, 10.442, 10.448], [6.469, 7.632, 13.594], [2.338, 1.619, 12.551], [3.985, 4.706, 6.378], [8.569, 1.005, 12.754], [4.81, 10.252, 11.953], [5.349, 4.508, 5.453], [6.988, 3.467, 7.286], [8.744, 2.549, 10.265], [4.626, 0.772, 10.697], [10.188, 5.199, 8.691], [9.614, 4.097, 7.653], [0.533, 10.39, 12.437], [8.946, 6.193, 8.976], [3.477, 3.138, 6.617], [10.439, 6.171, 12.204], [4.702, 2.614, 8.699], [3.766, 5.824, 12.867], [7.545, 6.266, 9.778], [4.775, 2.391, 10.339], [4.295, 1.884, 7.314], [8.031, 3.026, 15.956], [2.595, 9.152, 6.269], [4.532, 5.652, 7.629], [8.241, 4.316, 5.32], [0.747, 9.041, 8.187], [0.825, 3.773, 12.459], [1.254, 7.158, 11.929], [5.452, 8.813, 11.489], [1.262, 7.916, 13.348], [8.18, 1.117, 6.282], [0.695, 7.567, 5.91], [9.844, 1.242, 8.292], [0.072, 10.287, 6.088], [0.232, 5.026, 5.44], [1.861, 10.48, 10.184], [2.716, 5.594, 5.853], [6.854, 4.629, 6.135], [5.634, 1.477, 6.502], [7.288, 1.22, 8.693], [3.473, 4.337, 13.336], [9.772, 1.103, 6.64], [9.381, 10.326, 12.066], [5.046, 8.304, 7.081], [3.22, 8.6, 8.811], [7.477, 7.021, 11.224], [6.094, 7.41, 11.98], [6.85, 6.189, 6.645], [1.759, 9.015, 9.446], [0.929, 5.877, 7.868], [10.278, 2.436, 5.842], [2.006, 0.299, 11.762], [7.044, 1.832, 7.197], [10.068, 3.187, 18.199], [3.036, 3.133, 21.45], [5.52, 1.447, 17.846], [1.787, 6.625, 23.036], [5.89, 4.88, 23.46], [8.609, 7.223, 15.083], [2.899, 10.353, 19.329], [0.641, 4.876, 23.462], [1.788, 3.127, 23.036], [4.273, 1.43, 19.817], [8.285, 3.127, 21.45], [9.031, 1.845, 16.405], [6.867, 6.793, 17.742], [9.699, 8.375, 21.932], [7.037, 3.128, 23.036], [4.256, 10.154, 17.933], [3.092, 3.119, 19.342], [0.643, 8.376, 23.456], [4.45, 8.379, 21.932], [5.564, 10.129, 21.646], [4.28, 6.558, 17.834], [5.611, 4.915, 17.794], [9.448, 1.276, 19.786], [0.643, 1.378, 23.459], [8.284, 6.631, 21.449], [7.008, 1.454, 19.273], [9.284, 6.6, 17.614], [5.402, 8.356, 18.191], [3.084, 4.881, 23.408], [8.097, 6.66, 19.39], [0.313, 6.624, 21.646], [5.542, 1.004, 15.971], [3.904, 8.351, 19.738], [1.286, 9.701, 18.516], [8.08, 10.131, 19.308], [6.789, 8.389, 19.689], [0.315, 3.128, 21.646], [3.034, 10.127, 21.448], [9.396, 8.329, 19.734], [9.7, 4.876, 21.933], [1.219, 6.954, 18.585], [6.985, 4.784, 19.267], [0.08, 1.197, 17.554], [1.137, 0.69, 16.024], [8.334, 1.381, 23.408], [1.786, 10.126, 23.033], [0.046, 8.382, 17.759], [1.882, 1.649, 18.774], [5.431, 8.427, 16.021], [9.7, 1.378, 21.932], [5.892, 1.378, 23.461], [7.036, 6.628, 23.035], [8.338, 3.093, 19.278], [3.085, 8.378, 23.406], [2.96, 6.447, 19.346], [3.084, 1.38, 23.401], [6.742, 9.939, 17.68], [8.331, 4.879, 23.404], [4.45, 4.879, 21.933], [9.433, 5.013, 19.819], [8.335, 8.378, 23.408], [8.284, 10.129, 21.451], [0.241, 5.071, 17.919], [5.564, 3.128, 21.648], [3.035, 6.628, 21.449], [5.893, 8.381, 23.459], [4.308, 4.883, 19.807], [0.311, 10.127, 21.646], [6.13, 5.637, 15.804], [4.452, 1.378, 21.93], [7.038, 10.128, 23.037], [5.564, 6.63, 21.645], [5.37, 7.012, 14.965], [0.986, 5.226, 16.181], [2.53, 3.318, 12.284], [7.179, 1.068, 13.8], [7.88, 6.142, 16.275], [5.126, 6.121, 11.987], [8.005, 8.475, 14.015], [1.867, 4.646, 19.072], [4.404, 3.213, 17.786], [6.288, 9.964, 15.947], [9.339, 10.03, 17.727], [8.658, 4.559, 16.03], [5.679, 0.418, 13.111], [6.969, 3.147, 17.306], [7.55, 9.994, 14.778], [3.218, 9.828, 12.41], [0.209, 6.45, 14.679], [0.678, 8.288, 15.88], [1.58, 9.786, 14.549], [7.305, 2.62, 14.598]]}, "run_times": ["melt and quench of 2 cells with the learned potential PET-MAD, 64 runs (164 atoms): 2,008 to 5,995 s each on 4 vCPUs (AMD EPYC, Intel Xeon).", "r²SCAN relaxation, 128 runs (164 atoms): 88 to 833 s each on 16 vCPUs (AMD EPYC, Intel Xeon).", "HSE06 single point, 4 runs (164 atoms): 411 to 614 s each on 16 vCPUs (AMD EPYC)."]}